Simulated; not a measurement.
{"material": "amorphous Si₅₁N₃₈H₁₁ at 2.671 g/cm³", "family": "covalent amorphous films", "design": {"base": "Si", "second": "H", "second_percent": 11, "third": "N", "third_percent": 38, "fourth": null, "fourth_percent": 0, "packing": 99}, "nominal_atomic_percent": {"H": 11.0, "N": 38.0, "Si": 51.0}, "method": "One cell of this glass, which learned potentials quenched from the melt and DFT then relaxed. One cell's values scatter about the glass's. Springs hindered gas molecules from forming while it was hot, and where there is Si they also hinder any O from bonding to C or H. The density is an input. So fast a quench leaves far more dangling bonds than a real film has, and the composition may really crystallise or unmix. VASP then calculated the cells in r²SCAN+rVV10 at one k-point, without spin. A cell counts as relaxed if no force is over 0.15 eV/Å. A learned potential proposes how the ions follow a strain or a field, and directions in which it slides are pinned. That can leave one cell's modulus a fifth too high. The moduli are Voigt's averages, an upper bound. Neighbours are counted within 0.4 Å of the sum of their covalent radii but not across four-membered rings, and their means are over the atoms other than hydrogen. The mean bond length averages each kind of bond's median, and leaves out bonds to hydrogen. The formation energy is from the elements' crystals and molecules, whose runs had their own cutoff and k-meshes, with no correction. The electrons' responses are plain r²SCAN's. The spectrum is of independent electrons on a finer mesh, with the empty bands raised by HSE06's shift. The index is at 633 nm, from ε∞ in a finite field, with that spectrum's dispersion. A defect's absorption can pull a cell's index below √ε∞.", "check_against_measurements": {"summary": "Against measurements on deposited films, at their measured densities, this method's mean error, and its root-mean-square error in a change, were: Young's modulus 15% high and 31% (9 cases, and 4 with no value); index 31% high and 76% (10 cases, and 7 with no value); dielectric constant κ 4% low and 23% (13 cases, and 1 with no value). Over amorphous materials of all sorts, they were 1% high and 2% for 50 bond lengths, and 1% high and 13% for 53 coordination numbers. The index did no better than predicting no change. No formation energy or thermal conductivity was compared.", "properties": {"Young's modulus": {"bar": "missed, with an error in a change of 31%, against a bar of 22% and 143% for predicting no change", "least_change_taken_as_resolved": "37%"}, "dielectric constant κ": {"bar": "missed, with an error in a change of 23%, against a bar of 15% and 40% for predicting no change", "least_change_taken_as_resolved": "27%"}, "mean bond length": {"bar": "missed, with an error in a change of 2.7% among films, against a bar of 2% and 22% for predicting no change", "least_change_taken_as_resolved": "4%"}, "mean coordination number": {"bar": "missed, with an error in a change of 13% (15% among films), against a bar of 10% and 69% for predicting no change", "least_change_taken_as_resolved": "17%"}}, "failed": {"refractive index": "an error in a change of 76%, against a bar of 3.5% and 18% for predicting no change"}}, "atoms_in_the_cell": {"H": 12, "N": 42, "Si": 56}, "density_g_per_cm3": 2.671, "youngs_modulus_gpa": 193.042, "mean_coordination": 3.561, "mean_bond_length_angstrom": 1.908, "formation_energy_ev_per_atom": -0.62, "pressure_gpa": -1.291, "static_dielectric_constant": 10.233, "refractive_index": 2.779, "bulk_modulus_gpa": 117.834, "shear_modulus_gpa": 78.667, "electronic_dielectric_constant": 6.512, "hse06_gap_between_levels_at_gamma_ev": 1.286, "failures": [], "structure_from_the_learned_potential": {"cubic_cell_side_angstrom": 11.055, "positions_angstrom": {"H": [[0.833, 0.481, 4.621], [9.885, 9.128, 9.436], [4.858, 0.68, 0.938], [6.874, 8.935, 5.937], [7.249, 3.305, 9.32], [1.078, 5.947, 5.92], [5.741, 9.883, 4.804], [5.671, 4.223, 6.877], [4.372, 7.018, 7.901], [6.74, 2.622, 3.838], [3.389, 2.804, 10.716], [6.573, 0.479, 4.711]], "N": [[1.18, 8.528, 5.107], [3.772, 6.216, 0.892], [7.573, 6.401, 5.609], [5.762, 7.304, 10.303], [2.87, 9.184, 7.323], [0.501, 7.806, 7.625], [8.206, 4.652, 7.661], [3.843, 9.564, 11.005], [2.637, 5.006, 7.603], [1.284, 2.751, 8.71], [3.092, 0.343, 9.036], [10.336, 0.617, 9.299], [7.029, 4.851, 3.448], [4.344, 1.9, 4.571], [5.563, 5.215, 7.092], [9.797, 3.403, 9.93], [4.76, 0.356, 6.817], [8.456, 6.097, 10.094], [9.432, 8.41, 5.863], [4.224, 2.61, 8.208], [2.219, 1.388, 6.556], [2.904, 7.469, 9.608], [4.424, 3.76, 2.45], [5.275, 9.459, 8.695], [6.544, 2.484, 6.438], [2.629, 1.097, 2.441], [7.511, 7.448, 7.975], [1.268, 9.561, 9.769], [9.541, 5.949, 3.913], [8.188, 10.144, 7.782], [10.99, 10.493, 6.871], [6.414, 5.183, 0.885], [4.579, 4.927, 9.682], [6.468, 7.816, 3.43], [1.57, 5.017, 10.409], [10.887, 5.135, 8.24], [6.478, 0.904, 9.0], [7.571, 9.232, 10.209], [3.082, 10.482, 4.846], [0.85, 2.291, 0.236], [3.952, 7.979, 4.773], [4.386, 9.807, 2.639]], "Si": [[6.071, 1.844, 4.864], [4.506, 3.216, 9.826], [3.571, 0.814, 5.652], [6.441, 6.265, 4.279], [1.36, 5.104, 2.608], [7.988, 8.725, 6.831], [9.44, 6.674, 2.284], [6.865, 10.252, 8.95], [11.03, 2.163, 9.732], [2.787, 8.954, 5.599], [4.949, 10.251, 1.085], [1.826, 8.437, 8.572], [2.381, 5.029, 5.848], [8.093, 3.457, 6.361], [1.501, 0.904, 1.077], [10.968, 6.304, 7.026], [7.121, 5.945, 7.195], [2.522, 10.573, 10.448], [4.234, 5.582, 8.114], [9.315, 4.808, 8.996], [0.959, 8.942, 3.372], [0.649, 0.844, 6.041], [9.595, 1.776, 6.188], [0.702, 7.173, 1.75], [9.497, 3.586, 0.693], [0.857, 4.014, 0.64], [5.169, 5.861, 10.992], [4.111, 6.245, 4.552], [2.653, 1.801, 8.186], [9.288, 6.723, 5.42], [6.163, 4.016, 2.182], [7.18, 9.679, 0.808], [4.486, 8.401, 9.891], [5.169, 8.908, 3.903], [8.17, 5.475, 0.667], [6.573, 2.264, 10.132], [3.37, 2.537, 3.266], [7.412, 7.522, 9.692], [11.05, 8.895, 6.321], [1.385, 4.492, 8.751], [9.605, 0.13, 7.744], [5.591, 1.636, 7.656], [1.379, 3.517, 4.264], [10.194, 2.884, 3.226], [3.588, 5.357, 2.401], [2.311, 6.52, 10.994], [4.015, 10.352, 7.961], [10.729, 10.118, 10.098], [7.507, 2.387, 1.15], [9.816, 9.711, 3.318], [10.505, 10.708, 1.289], [2.862, 10.509, 3.131], [8.594, 4.411, 4.141], [7.9, 8.392, 2.563], [8.352, 0.42, 1.803], [9.309, 0.842, 3.98]]}}, "structure_relaxed_by_dft": {"cubic_cell_side_angstrom": 11.055, "positions_angstrom": {"H": [[0.798, 0.518, 4.612], [9.872, 9.096, 9.472], [4.887, 0.688, 0.95], [6.876, 8.989, 5.901], [7.219, 3.367, 9.287], [1.071, 5.923, 5.874], [5.764, 9.899, 4.784], [5.684, 4.22, 6.923], [4.396, 7.057, 7.92], [6.776, 2.534, 3.795], [3.387, 2.799, 10.721], [6.557, 0.43, 4.79]], "N": [[1.191, 8.517, 5.125], [3.776, 6.21, 0.901], [7.57, 6.406, 5.602], [5.772, 7.315, 10.31], [2.881, 9.179, 7.341], [0.521, 7.786, 7.622], [8.22, 4.675, 7.62], [3.845, 9.579, 11.007], [2.648, 5.049, 7.637], [1.288, 2.76, 8.692], [3.076, 0.346, 9.037], [10.343, 0.599, 9.322], [7.027, 4.824, 3.438], [4.353, 1.873, 4.556], [5.567, 5.217, 7.122], [9.77, 3.388, 9.856], [4.759, 0.366, 6.826], [8.44, 6.112, 10.052], [9.433, 8.39, 5.887], [4.227, 2.611, 8.217], [2.217, 1.373, 6.557], [2.91, 7.485, 9.627], [4.413, 3.753, 2.447], [5.279, 9.486, 8.719], [6.547, 2.507, 6.419], [2.606, 1.067, 2.439], [7.474, 7.471, 7.959], [1.262, 9.55, 9.782], [9.513, 5.934, 3.89], [8.186, 10.142, 7.798], [10.987, 10.487, 6.879], [6.425, 5.172, 0.871], [4.582, 4.938, 9.698], [6.477, 7.81, 3.432], [1.577, 5.022, 10.41], [10.899, 5.131, 8.217], [6.495, 0.932, 9.003], [7.564, 9.248, 10.227], [3.076, 10.472, 4.857], [0.852, 2.296, 0.205], [3.969, 7.981, 4.78], [4.365, 9.796, 2.639]], "Si": [[6.079, 1.813, 4.86], [4.503, 3.225, 9.837], [3.573, 0.804, 5.653], [6.455, 6.252, 4.269], [1.342, 5.054, 2.608], [7.97, 8.741, 6.822], [9.428, 6.662, 2.252], [6.868, 10.27, 8.966], [11.02, 2.165, 9.707], [2.801, 8.942, 5.615], [4.951, 10.254, 1.098], [1.829, 8.433, 8.58], [2.425, 4.99, 5.886], [8.118, 3.461, 6.341], [1.453, 0.918, 1.081], [10.993, 6.288, 7.006], [7.115, 5.963, 7.186], [2.51, 10.578, 10.459], [4.248, 5.615, 8.145], [9.314, 4.814, 8.964], [0.941, 8.901, 3.391], [0.637, 0.842, 6.047], [9.575, 1.756, 6.22], [0.697, 7.143, 1.776], [9.499, 3.631, 0.625], [0.756, 4.033, 0.625], [5.179, 5.874, 11.005], [4.125, 6.246, 4.559], [2.653, 1.807, 8.183], [9.278, 6.715, 5.4], [6.163, 3.998, 2.164], [7.187, 9.666, 0.838], [4.498, 8.411, 9.903], [5.177, 8.91, 3.896], [8.181, 5.481, 0.63], [6.586, 2.31, 10.121], [3.366, 2.52, 3.26], [7.412, 7.538, 9.677], [11.055, 8.892, 6.334], [1.393, 4.502, 8.764], [9.599, 0.135, 7.772], [5.598, 1.651, 7.648], [1.365, 3.496, 4.296], [10.258, 2.854, 3.129], [3.565, 5.361, 2.413], [2.314, 6.519, 11.007], [4.015, 10.363, 7.971], [10.72, 10.098, 10.126], [7.536, 2.403, 1.13], [9.837, 9.735, 3.344], [10.467, 10.736, 1.306], [2.837, 10.485, 3.147], [8.616, 4.355, 4.093], [7.944, 8.398, 2.596], [8.307, 0.439, 1.799], [9.316, 0.872, 3.98]]}}, "run_times": ["melt and quenches on learned NEPs in LAMMPS, and an anneal on PET-MAD-S 1.6, 6 runs (106 to 110 atoms): 4,641 to 6,155 s each on 4 vCPUs (AMD EPYC).", "r²SCAN+rVV10 relaxation in VASP, 6 runs (106 to 110 atoms): 392 to 1,032 s each on 16 vCPUs (AMD EPYC, Intel Xeon).", "r²SCAN response to a field in VASP, 4 runs (106 to 110 atoms): 747 to 1,849 s each on 16 vCPUs (AMD EPYC, Intel Xeon).", "r²SCAN+rVV10 force constants in VASP, 4 runs (106 to 110 atoms): 442 to 958 s each on 16 vCPUs (AMD EPYC).", "r²SCAN+rVV10 elastic constants in VASP, 6 runs (106 to 110 atoms): 656 to 1,627 s each on 16 vCPUs (AMD EPYC, Intel Xeon).", "HSE06 levels in VASP, 4 runs (106 to 110 atoms): 80 to 172 s each on 16 vCPUs (AMD EPYC, Intel Xeon).", "r²SCAN optical spectrum in VASP, 4 runs (106 to 110 atoms): 252 to 627 s each on 16 vCPUs (AMD EPYC, Intel Xeon)."]}